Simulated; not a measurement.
{"formula": "PdV2O6", "space_group": "C2/m", "property": "Bader charges", "method": {"name": "r²SCAN, with Bader's analysis of the density", "program": "our DFT code", "known_error": "In our tests on over 100 crystals, our DFT code's and VASP's mean charges of an element differed by 0.01 e in the median, and by about 0.3 e at most, in perchlorates, where our DFT code's match a calculation with all the electrons."}, "notes": ["Sites are numbered by element in the order of the structure's list, and are given only where an element's atoms differ by 0.05 e or more.", "A Bader charge is not an oxidation state: in a salt it's usually smaller, and in an alloy it also counts how the atoms share the space.", "Our own script averages the atoms' charges, and gives any maximum of the density on a bond between two like atoms of a non-metal or metalloid to those atoms."], "caution": "The crystal's structure or ground state is in some doubt; see the notes after the results.", "structure": {"cell": {"a": 9.265, "b": 3.577, "c": 6.471, "beta": 110.94}, "sites": [["Pd", "2a", 0, 0, 0], ["V", "4i", 0.1911, 0, 0.6482], ["O", "4i", 0.0261, 0, 0.713], ["O", "4i", 0.3025, 0, 0.4277], ["O", "4i", 0.3391, 0, 0.8879]], "relaxed_in": "r²SCAN", "starting_structure": "a calculated one from the Alexandria database"}, "values": {"mean_charges_e": {"Pd": 1.22, "V": 2.3, "O": -0.97}, "charges_of_unlike_sites_e": {"O1": -0.94, "O2": -1.11, "O3": -0.86}, "mean_basin_volumes_Å3": {"Pd": 13.5, "V": 6.7, "O": 12.2}}, "ground_state": {"method": "r²SCAN", "program": "our DFT code", "energy_above_hull_meV_per_atom": 47, "magnetic_order": "none"}, "notes_on_the_results": {"notes": ["The remaining notes are on the crystal's structure and ground state.", "Another structure of this formula, one from Alexandria in space group C2/c, lies 26 meV per atom below the crystal.", "In r²SCAN, a gap as narrow as this crystal's is often half the real one, or less."]}, "run_times": {"this_property": ["Our DFT code, r²SCAN single point with Bader charges (9 atoms, 450 k-points): 14 s on 4 vCPUs (Intel Xeon)."]}}